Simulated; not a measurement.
{"formula": "InAl3As4", "space_group": "P-43m", "property": "electronic permittivity and Born charges", "method": {"name": "HSE06 perturbation theory, with the ions held, on the structure from r²SCAN", "program": "dft", "known_error": "In our tests of HSE06 on 19 crystals without moments, the electronic permittivity was typically 2% from the measured one, and at worst 35% too low."}, "notes": ["The indices and the reflectance, at normal incidence, hold well below the gap and above the vibrations, and the polarisability is by Clausius and Mossotti's relation.", "Tensors have x along a and y in the plane of a and b, and a Born tensor is that of the atom at its site's listed position, with a row for each direction of the field.", "The structure's stability wasn't tested in HSE06.", "The remaining notes are on the crystal's structure and ground state.", "The gap in r²SCAN is typically 20 to 30% too narrow, by our tests."], "values": {"electronic_permittivity": 8.82, "refractive_index": 2.97, "principal_refractive_indices": [2.969, 2.969, 2.969], "birefringence": 0.0, "reflectance_below_the_gap": 0.246, "electronic_polarisability_Å3_per_formula_unit": 33.3, "electronic_permittivity_tensor": [[8.82, 0, 0], [0, 8.82, 0], [0, 0, 8.82]], "born_charges_e": [{"site": "In", "mean": 2.39}, {"site": "Al", "mean": 2.19, "tensor": [[2.29, 0, 0], [0, 2.14, 0], [0, 0, 2.14]]}, {"site": "As", "mean": -2.24, "tensor": [[-2.24, 0.05, 0.05], [0.05, -2.24, 0.05], [0.05, 0.05, -2.24]]}]}, "structure": {"cell": {"a": 5.78}, "sites": [["In", "1a", 0, 0, 0], ["Al", "3c", 0, 0.5, 0.5], ["As", "4e", 0.2606, 0.2606, 0.2606]], "relaxed_in": "r²SCAN", "starting_structure": "an ordered model of a disordered alloy, made by putting other elements into a structure from the Materials Project or the Crystallography Open Database and relaxing it with the learned potential PET-OMat"}, "ground_state": {"method": "r²SCAN", "program": "dft", "energy_above_hull_meV_per_atom": 11, "magnetic_order": "none"}, "run_times": {"this_property": ["HSE06 single point (8 atoms, 3×3×3 k-mesh): 10 s on 16 vCPUs (AMD EPYC).", "HSE06 DFPT permittivity and Born charges with their ground state (8 atoms, 3×3×3 k-mesh, 6×6×6 k-mesh for the field's response in a reduced basis, 2×2×2 k-mesh for the exact exchange in that response): 5.8 min on 16 vCPUs (AMD EPYC).", "Together these used 95 vCPU-minutes."]}}